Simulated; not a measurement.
{"material": "amorphous Mg₀.₈Ga₀.₂O₁.₁ on Si", "family": "amorphous insulators on silicon, germanium and other cubic channels", "design": {"channel": "Si", "host": "Mg", "guest": "Ga", "share": 0.2, "nitrogen": 0}, "what": "one cell of amorphous Mg₀.₈Ga₀.₂O₁.₁", "formula": "Ga12Mg48O66", "method": "Quenched from the melt with the learned potential PET-MAD, which also gave the vibrations, and relaxed with its cell in r²SCAN (our DFT code). The gap with vibrations is from one snapshot, so its difference from the gap at rest is noisy. A gap is at Γ. It passes over one filled level for every 20 anions, and up to as many empty ones that are spread over fewer than ten atoms. The optical permittivity is from r²SCAN in VASP.", "check_against_measurements": {"summary": "This method failed its check, against internal photoemission from one group on 12 channels and photoemission from seven groups on silicon. Between channels, a change in the insulator's conduction edge over the channel's valence edge was 0.68 eV off (root mean square), where 0.5 was allowed and predicting no change gives 0.70. A change of insulator was 0.69 eV off for electrons, against 0.64, and 0.87 for holes, against 0.92. Without silica, both were about twice as far off as predicting no change. Against internal photoemission, the conduction edges of insulators other than silica lay 0.5 eV too low on silicon, on average, and 0.5 eV too high on germanium. Barriers for holes were 0.7 eV too high on average, and Al₂O₃'s and HfO₂'s on silicon 0.9 to 2.3 eV too high. Nine of the alloy channels weren't compared, SiGe among them. The channel's gap, which the barrier for electrons subtracts, is unchecked, as are the density, the permittivity and the bonds.", "properties": {}}, "caveats": ["By our own rule, a cell is partly crystallised if its cations' strongest Bragg peak is over half a perfect crystal's. Glassy ones have 0.15 to 0.4 of it, and some lie between.", "The hybrid's gaps of these glasses can miss those of real films by about 2 eV either way. Silica's is 9.9 eV against a measured 8.9 (Afanas'ev and Stesmans, 2000)."], "quench_ps": 13.8, "partly_crystallised": false, "density_g_cm3": 3.472, "optical_permittivity_zz": 3.0, "gap_ev": {"r2scan": 3.198, "hse06": 4.217, "dielectric_dependent_pbe0": 5.745, "dielectric_dependent_pbe0_with_vibrations": 5.509}, "cations": {"Ga": {"anions_around": 4.167, "median_bond_angstrom": 1.87}, "Mg": {"anions_around": 4.729, "median_bond_angstrom": 2.038}}, "largest_force_left_ev_angstrom": 0.036, "structure_from_learned_potential": {"lattice_angstrom": [[11.368, 0.0, 0.0], [0.0, 11.368, 0.0], [0.0, 0.0, 11.368]], "sites_fractional": [["Mg", 0.4547, 0.1877, 0.0617], ["O", 0.8578, 0.3678, 0.0599], ["Mg", 0.4107, 0.1509, 0.4892], ["O", 0.2055, 0.881, 0.304], ["Mg", 0.9507, 0.2215, 0.9861], ["Mg", 0.9655, 0.334, 0.5097], ["Mg", 0.0728, 0.5244, 0.399], ["Mg", 0.5251, 0.7859, 0.8471], ["Ga", 0.941, 0.082, 0.5342], ["O", 0.0338, 0.2061, 0.1496], ["O", 0.5786, 0.1879, 0.4516], ["O", 0.2141, 0.4304, 0.7829], ["Mg", 0.3399, 0.0724, 0.7714], ["Ga", 0.1972, 0.5624, 0.1266], ["O", 0.997, 0.5561, 0.8233], ["Ga", 0.2149, 0.1364, 0.0354], ["O", 0.2725, 0.0199, 0.1349], ["Mg", 0.9432, 0.5111, 0.9951], ["O", 0.6298, 0.8697, 0.3094], ["Ga", 0.1552, 0.9038, 0.5945], ["O", 0.9596, 0.4606, 0.2599], ["O", 0.918, 0.0092, 0.7084], ["O", 0.5505, 0.665, 0.1867], ["Mg", 0.4095, 0.9665, 0.9957], ["O", 0.7402, 0.1009, 0.2202], ["O", 0.7793, 0.0573, 0.5108], ["Ga", 0.3474, 0.368, 0.7096], ["O", 0.0849, 0.3911, 0.9988], ["O", 0.6231, 0.2122, 0.9991], ["O", 0.501, 0.7313, 0.6861], ["O", 0.2704, 0.1699, 0.3681], ["Mg", 0.955, 0.6464, 0.2241], ["Mg", 0.0427, 0.1183, 0.7682], ["O", 0.5336, 0.0165, 0.1061], ["O", 0.2109, 0.6965, 0.8008], ["O", 0.7845, 0.6251, 0.9509], ["Ga", 0.0578, 0.3615, 0.166], ["Mg", 0.6593, 0.5966, 0.0688], ["O", 0.9187, 0.7881, 0.853], ["O", 0.059, 0.6954, 0.3544], ["O", 0.5197, 0.6239, 0.917], ["O", 0.1885, 0.4377, 0.2315], ["Mg", 0.4366, 0.5952, 0.2986], ["O", 0.051, 0.9687, 0.4828], ["Mg", 0.1209, 0.6154, 0.6731], ["Mg", 0.3322, 0.5809, 0.8357], ["O", 0.9298, 0.1942, 0.4043], ["Mg", 0.2851, 0.4373, 0.4811], ["Mg", 0.4409, 0.8945, 0.6508], ["O", 0.2947, 0.2694, 0.0871], ["Mg", 0.7982, 0.9178, 0.227], ["O", 0.72, 0.5795, 0.6854], ["Mg", 0.2329, 0.8621, 0.842], ["O", 0.6804, 0.8754, 0.8454], ["Mg", 0.7491, 0.8957, 0.4696], ["Mg", 0.5634, 0.0756, 0.2778], ["Mg", 0.3757, 0.6646, 0.5876], ["Mg", 0.755, 0.2187, 0.4309], ["O", 0.7194, 0.345, 0.3139], ["O", 0.3228, 0.2877, 0.5722], ["O", 0.7974, 0.349, 0.5608], ["O", 0.6846, 0.614, 0.4567], ["O", 0.041, 0.1932, 0.608], ["Mg", 0.9224, 0.1272, 0.2471], ["Mg", 0.2454, 0.8353, 0.1324], ["O", 0.4178, 0.5142, 0.6875], ["O", 0.3018, 0.5372, 0.0032], ["Mg", 0.5769, 0.5281, 0.774], ["Mg", 0.6166, 0.0784, 0.5921], ["O", 0.8134, 0.792, 0.5983], ["O", 0.1804, 0.9953, 0.7291], ["O", 0.0508, 0.6259, 0.0786], ["Mg", 0.2684, 0.3738, 0.9526], ["Mg", 0.7093, 0.3658, 0.9707], ["O", 0.4109, 0.3071, 0.8417], ["Mg", 0.4222, 0.6474, 0.0618], ["Mg", 0.7847, 0.2894, 0.7251], ["Mg", 0.5501, 0.3377, 0.3622], ["O", 0.4269, 0.7149, 0.4188], ["O", 0.4092, 0.4348, 0.3588], ["O", 0.6465, 0.4334, 0.1126], ["O", 0.3479, 0.1093, 0.9357], ["Mg", 0.006, 0.9741, 0.0236], ["O", 0.1369, 0.8534, 0.9896], ["O", 0.4058, 0.8135, 0.0557], ["Ga", 0.7773, 0.793, 0.9454], ["Mg", 0.5562, 0.843, 0.146], ["O", 0.681, 0.1464, 0.7378], ["Mg", 0.6966, 0.0529, 0.0497], ["Mg", 0.24, 0.7324, 0.3926], ["O", 0.8537, 0.8111, 0.355], ["O", 0.7922, 0.6082, 0.1955], ["Mg", 0.6567, 0.2651, 0.1675], ["Mg", 0.3246, 0.3121, 0.2521], ["O", 0.0887, 0.1117, 0.9397], ["O", 0.7266, 0.8514, 0.0862], ["O", 0.1232, 0.3785, 0.4634], ["O", 0.0485, 0.7751, 0.6262], ["O", 0.9627, 0.9642, 0.1958], ["O", 0.4958, 0.2352, 0.2273], ["O", 0.4291, 0.9987, 0.3644], ["O", 0.2913, 0.6651, 0.2114], ["Mg", 0.1706, 0.2226, 0.4992], ["Ga", 0.2793, 0.0239, 0.2974], ["Ga", 0.797, 0.4438, 0.208], ["O", 0.2958, 0.8374, 0.5586], ["Mg", 0.0325, 0.8786, 0.3283], ["O", 0.5887, 0.8936, 0.5425], ["Mg", 0.9344, 0.7175, 0.487], ["O", 0.3998, 0.9076, 0.8252], ["O", 0.6651, 0.382, 0.8116], ["O", 0.9345, 0.2705, 0.8155], ["O", 0.8516, 0.0581, 0.9686], ["O", 0.2247, 0.5956, 0.5203], ["Ga", 0.4973, 0.8587, 0.4108], ["Ga", 0.9223, 0.8502, 0.7012], ["O", 0.4434, 0.069, 0.6369], ["Mg", 0.0732, 0.7046, 0.9177], ["Ga", 0.7773, 0.5125, 0.5446], ["Mg", 0.6511, 0.7205, 0.6037], ["Mg", 0.568, 0.2386, 0.8307], ["Mg", 0.8447, 0.6191, 0.7894], ["Mg", 0.7766, 0.0279, 0.8132], ["Mg", 0.0536, 0.3938, 0.8223], ["Mg", 0.6946, 0.6945, 0.3059], ["O", 0.9397, 0.5455, 0.5264]]}, "structure_after_r2scan": {"lattice_angstrom": [[11.241, 0.034, -0.144], [0.034, 11.428, -0.214], [-0.144, -0.214, 11.396]], "sites_fractional": [["Mg", 0.4527, 0.1817, 0.0637], ["O", 0.8592, 0.3697, 0.0602], ["Mg", 0.4117, 0.1487, 0.4902], ["O", 0.2068, 0.877, 0.3036], ["Mg", 0.945, 0.2183, 0.9852], ["Mg", 0.9685, 0.3364, 0.5123], ["Mg", 0.0787, 0.5238, 0.3963], ["Mg", 0.5245, 0.7847, 0.8488], ["Ga", 0.9445, 0.086, 0.5338], ["O", 0.0356, 0.2079, 0.1489], ["O", 0.5804, 0.1875, 0.4513], ["O", 0.2147, 0.4144, 0.7891], ["Mg", 0.3456, 0.0849, 0.7774], ["Ga", 0.1979, 0.5568, 0.1236], ["O", 0.9952, 0.5535, 0.8259], ["Ga", 0.2093, 0.1357, 0.042], ["O", 0.2616, 0.0166, 0.1374], ["Mg", 0.9391, 0.5151, 0.9953], ["O", 0.6302, 0.8711, 0.3118], ["Ga", 0.1579, 0.9099, 0.593], ["O", 0.9593, 0.4638, 0.2623], ["O", 0.9189, 0.0112, 0.7097], ["O", 0.5522, 0.6655, 0.188], ["Mg", 0.4027, 0.9608, 0.9992], ["O", 0.7405, 0.1032, 0.2245], ["O", 0.7826, 0.0586, 0.5064], ["Ga", 0.3477, 0.3585, 0.7083], ["O", 0.086, 0.3967, 0.0025], ["O", 0.6202, 0.2084, 0.9982], ["O", 0.5045, 0.729, 0.686], ["O", 0.269, 0.169, 0.3658], ["Mg", 0.9577, 0.6469, 0.2234], ["Mg", 0.0451, 0.1204, 0.7684], ["O", 0.5311, 0.0147, 0.1092], ["O", 0.2041, 0.6939, 0.7927], ["O", 0.7895, 0.6292, 0.9519], ["Ga", 0.0547, 0.3641, 0.1648], ["Mg", 0.6598, 0.5975, 0.0642], ["O", 0.9163, 0.7876, 0.8482], ["O", 0.0604, 0.6952, 0.3572], ["O", 0.5323, 0.629, 0.924], ["O", 0.1885, 0.4407, 0.2335], ["Mg", 0.4397, 0.5941, 0.2975], ["O", 0.0579, 0.9765, 0.4802], ["Mg", 0.1085, 0.6218, 0.6542], ["Mg", 0.3102, 0.5684, 0.8311], ["O", 0.9344, 0.1949, 0.4048], ["Mg", 0.2895, 0.4377, 0.4832], ["Mg", 0.4444, 0.8969, 0.6545], ["O", 0.2936, 0.27, 0.0896], ["Mg", 0.7987, 0.9214, 0.2299], ["O", 0.719, 0.5796, 0.6844], ["Mg", 0.23, 0.8637, 0.8363], ["O", 0.679, 0.8793, 0.8477], ["Mg", 0.7496, 0.8959, 0.4698], ["Mg", 0.5622, 0.0775, 0.2801], ["Mg", 0.3724, 0.669, 0.5897], ["Mg", 0.758, 0.2158, 0.4236], ["O", 0.7209, 0.348, 0.3143], ["O", 0.3267, 0.2884, 0.5642], ["O", 0.8005, 0.3538, 0.5614], ["O", 0.6974, 0.6159, 0.4521], ["O", 0.0444, 0.1985, 0.612], ["Mg", 0.9272, 0.1285, 0.2453], ["Mg", 0.24, 0.8317, 0.1306], ["O", 0.4125, 0.5081, 0.696], ["O", 0.3041, 0.5316, 1.0], ["Mg", 0.5765, 0.533, 0.7752], ["Mg", 0.6197, 0.0783, 0.5894], ["O", 0.8126, 0.7932, 0.5961], ["O", 0.1833, 0.0007, 0.7296], ["O", 0.0526, 0.6298, 0.0789], ["Mg", 0.2642, 0.3657, 0.955], ["Mg", 0.7066, 0.3612, 0.9713], ["O", 0.4018, 0.267, 0.8231], ["Mg", 0.4229, 0.6465, 0.0606], ["Mg", 0.7817, 0.293, 0.7231], ["Mg", 0.5518, 0.3372, 0.3673], ["O", 0.4303, 0.7151, 0.4201], ["O", 0.4122, 0.4376, 0.3618], ["O", 0.6444, 0.4342, 0.1111], ["O", 0.3404, 0.1018, 0.9458], ["Mg", 0.0067, 0.9752, 0.0242], ["O", 0.1352, 0.853, 0.9837], ["O", 0.401, 0.811, 0.0585], ["Ga", 0.7766, 0.7951, 0.9453], ["Mg", 0.5548, 0.8425, 0.1478], ["O", 0.6865, 0.1467, 0.7352], ["Mg", 0.6938, 0.0478, 0.0509], ["Mg", 0.2423, 0.7315, 0.3896], ["O", 0.8567, 0.8148, 0.3541], ["O", 0.7937, 0.6092, 0.1926], ["Mg", 0.6543, 0.2665, 0.1677], ["Mg", 0.324, 0.312, 0.2549], ["O", 0.0837, 0.1116, 0.9401], ["O", 0.7258, 0.8539, 0.0867], ["O", 0.1244, 0.3793, 0.4638], ["O", 0.0495, 0.7848, 0.6211], ["O", 0.9647, 0.9641, 0.1961], ["O", 0.4958, 0.2356, 0.2289], ["O", 0.4291, 0.9984, 0.3653], ["O", 0.2931, 0.6618, 0.2098], ["Mg", 0.1697, 0.2228, 0.4958], ["Ga", 0.2763, 0.0213, 0.2978], ["Ga", 0.7944, 0.4468, 0.2091], ["O", 0.2974, 0.8375, 0.5596], ["Mg", 0.0333, 0.8789, 0.3295], ["O", 0.5903, 0.8939, 0.545], ["Mg", 0.933, 0.7198, 0.4837], ["O", 0.4003, 0.9068, 0.8265], ["O", 0.6566, 0.3813, 0.8132], ["O", 0.9298, 0.271, 0.8187], ["O", 0.8492, 0.0585, 0.9734], ["O", 0.2257, 0.5963, 0.5164], ["Ga", 0.4967, 0.8595, 0.4113], ["Ga", 0.923, 0.8534, 0.7011], ["O", 0.4454, 0.0694, 0.6376], ["Mg", 0.0715, 0.7028, 0.9146], ["Ga", 0.7844, 0.5158, 0.5455], ["Mg", 0.6517, 0.7208, 0.601], ["Mg", 0.5694, 0.2314, 0.8273], ["Mg", 0.8455, 0.6224, 0.7904], ["Mg", 0.7783, 0.0295, 0.8149], ["Mg", 0.0499, 0.3927, 0.8237], ["Mg", 0.6973, 0.6964, 0.3036], ["O", 0.9506, 0.5533, 0.5381]]}, "run_times": ["r²SCAN and HSE06 on the channel's crystal in our DFT code (8 atoms): 26 s on 16 vCPUs (Intel Xeon).", "melt, quench and vibrations of the glass with PET-MAD, 6 runs (126 atoms): 2,726 to 3,379 s each on 4 vCPUs (AMD EPYC).", "r²SCAN relaxation of the glass in our DFT code, 6 runs (126 atoms): 96 to 227 s each on 16 vCPUs (AMD EPYC).", "levels of the glass in our DFT code, once with HSE06 and twice with dielectric-dependent PBE0, 6 runs (126 atoms): 321 to 551 s each on 16 vCPUs (AMD EPYC).", "melt and quench of the insulator on the channel with PET-MAD, 10 runs (251 atoms): 647 to 2,565 s each on 16 vCPUs (AMD EPYC, Intel Xeon).", "r²SCAN relaxation of the stack in our DFT code, 10 runs (251 atoms): 92 to 632 s each on 16 vCPUs (AMD EPYC, Intel Xeon)."]}